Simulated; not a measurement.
{"formula": "CdMoTeO6", "space_group": "P-42_1m", "property": "Seebeck coefficient against doping and temperature", "of": {"carriers": "electrons"}, "method": {"name": "Boltzmann equation at a constant relaxation time, on HSE06's bands with spin–orbit coupling, as our own script fitted them to its levels and r²SCAN's", "program": "The DFT code and BoltzTraP2 26.3.1", "known_error": "In our only tests with gaps over 1 eV in r²SCAN, on three oxides and TiCoSb, whose gaps reach 2.2 eV, it fell short of all 14 measured coefficients, typically by a third."}, "notes": ["BoltzTraP2 interpolated the bands from 186 k-points that symmetry leaves distinct, and misses further points near the edges by about 2 meV.", "Each mass is that of one parabolic band with as many electrons and the same conductivity or Seebeck coefficient.", "While one sign of carrier conducts, the coefficient depends on how the relaxation time changes with energy, and not on its length. The second set of values has scattering in proportion to the density of states, which in doped crystals missed measurements by more, nearly always falling short, and sometimes had the wrong sign.", "Doping only moves the Fermi level in the static crystal's bands, which is crude at 10²¹ per cm³. Phonon drag and polarons are left out, and whether the crystal can be so doped or so heated isn't calculated.", "The remaining notes are on the crystal's structure and ground state.", "In a wide-gap oxide of Ti, V, Nb, Ta, Mo or W, the gap in r²SCAN+rVV10 is typically 0 to 15% below the measured edge of absorption, by our tests."], "caution": "Some of these results are doubtful; see the notes after them.", "structure": {"cell": {"a": 5.261, "c": 8.991}, "sites": [["Cd", "2a", 0, 0, 0], ["Mo", "2c", 0, 0.5, 0.3155], ["Te", "2c", 0, 0.5, 0.7383], ["O", "4e", 0.1821, 0.6821, 0.4321], ["O", "4e", 0.2823, 0.7823, 0.7869], ["O", "4e", 0.306, 0.806, 0.1258]], "relaxed_in": "r²SCAN+rVV10", "starting_structure": "a measured one from the Crystallography Open Database"}, "values": {"net_doping_per_cm3": [1e+18, 1e+19, 1e+20, 1e+21], "seebeck_coefficient_microvolt_per_K": {"300 K": [-693, -495, -300, -116], "600 K": [-762, -564, -366, -170], "900 K": [-794, -596, -397, -199]}, "seebeck_coefficient_with_scattering_by_density_of_states_microvolt_per_K": {"300 K": [-634, -437, -250, -101], "600 K": [-732, -534, -338, -150], "900 K": [-772, -574, -376, -181]}, "seebeck_coefficient_by_axis_microvolt_per_K": {"a": {"300 K": [-696, -498, -303, -117], "600 K": [-764, -565, -367, -170], "900 K": [-795, -596, -398, -199]}, "c": {"300 K": [-620, -422, -228, -67], "600 K": [-710, -512, -316, -138], "900 K": [-769, -570, -373, -189]}}, "conductivity_over_relaxation_time_1e18_per_ohm_m_s": {"300 K": [0.018, 0.18, 1.8, 18], "600 K": [0.017, 0.17, 1.7, 17], "900 K": [0.016, 0.16, 1.6, 15]}, "conductivity_over_relaxation_time_by_axis_1e18_per_ohm_m_s": {"a": {"300 K": [0.025, 0.25, 2.5, 26], "600 K": [0.025, 0.25, 2.5, 24], "900 K": [0.023, 0.23, 2.3, 22]}, "c": {"300 K": [0.0022, 0.022, 0.2, 1.1], "600 K": [0.0012, 0.012, 0.12, 0.92], "900 K": [0.00096, 0.0096, 0.094, 0.82]}}, "fermi_level_above_the_conduction_band_bottom_eV": {"300 K": [-0.14, -0.08, -0.02, 0.07], "600 K": [-0.33, -0.21, -0.09, 0.05], "900 K": [-0.55, -0.37, -0.19, 0.01]}, "conductivity_mass_in_electron_masses": {"300 K": [1.6, 1.6, 1.6, 1.6], "600 K": [1.7, 1.7, 1.7, 1.7], "900 K": [1.8, 1.8, 1.8, 1.8]}, "seebeck_mass_in_electron_masses": {"300 K": [4.7, 4.7, 4.7, 4.3], "600 K": [4.0, 4.0, 4.0, 3.7], "900 K": [3.4, 3.4, 3.4, 3.2]}, "highest_power_factor_over_relaxation_time_1e10_W_per_m_K2_s": {"300 K": 26, "600 K": 48, "900 K": 60}, "doping_at_that_power_factor_per_cm3": {"300 K": 6e+20, "600 K": 1e+21, "900 K": 1e+21}, "seebeck_coefficient_at_that_power_factor_microvolt_per_K": {"300 K": -158, "600 K": -173, "900 K": -199}, "gap_of_these_bands_eV": 4.28}, "ground_state": {"method": "r²SCAN+rVV10", "program": "dft", "energy_above_hull_meV_per_atom": 9, "magnetic_order": "none"}, "notes_on_the_results": {"notes": ["The bands are r²SCAN's, corrected by a fit to HSE06's own levels at 48 k-points. Near the edges the fit misses a point that is left out of it by about 12 meV, on average.", "The bands have a gap of 4.28 eV, against a gap of 3.44 eV in r²SCAN with spin–orbit coupling.", "Within 0.3 eV of their bottom, the conduction bands have minima at R (2 valleys) and at R (2 valleys, 0.03 eV higher). Near the valence band's top the fit misses one of HSE06's own levels by 29 meV. Valleys with a barrier of under 15 meV between them count as one.", "The values without an axis are for grains of all orientations side by side. It can conduct under 5% as well along c as it does at best, so the coefficient there is of little use.", "The highest power factor is sought among the dopings of 10¹⁷ to 10²¹ per cm³ that give the coefficient the carriers' own sign, and leave the Fermi level within 0.5 eV of the gap. At 900 K it is still rising at one of those limits."]}, "run_times": {"this_property": ["r²SCAN single point, 2 runs (18 atoms): 18 s (36 k-points) and 24 s (150 k-points) on 4 vCPUs (AMD EPYC).", "r²SCAN single point with band energies, 3 runs (18 atoms, 36 k-points): from 20 s (bands at 29 k-points) to 32 s (bands at 45 k-points) on 4 vCPUs (AMD EPYC), summing to 72 s.", "r²SCAN+SOC single point with band energies, 7 runs (18 atoms, 36 k-points): from 15 s (bands at 24 k-points) to 76 s (bands at 62 k-points) on 16 vCPUs, summing to 4.6 min.", "Gaussian-process model of a hybrid's correction to the bands, 4 runs: 2 to 3 s each on 4 vCPUs (AMD EPYC), summing to 10 s.", "HSE06+SOC single point with band energies, 4 runs (18 atoms, 18 k-points, light settings): from 51 s (bands at 9 k-points) to 2.6 min (bands at 12 k-points) on 32 vCPUs, summing to 7.7 min.", "BoltzTraP2, band interpolation and Boltzmann transport (18 atoms, 32 bands, 186 irreducible k-points): 9 s on 4 vCPUs (AMD EPYC).", "BoltzTraP2, band interpolation and search for valleys (18 atoms, 32 bands, 186 irreducible k-points): 3 s on 4 vCPUs (AMD EPYC).", "Together these used 5.5 vCPU-hours."]}}